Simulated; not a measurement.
{"formula": "Ba2SrSb2", "space_group": "P2_1/c", "property": "Bader charges", "method": {"name": "r²SCAN+rVV10, with Bader's analysis of the density", "program": "our DFT code", "known_error": "In our tests on over 100 crystals, our DFT code's and VASP's mean charges of an element differed by 0.01 e in the median, and by about 0.3 e at most, in perchlorates, where our DFT code's match a calculation with all the electrons."}, "notes": ["Sites are numbered by element in the order of the structure's list, and are given only where an element's atoms differ by 0.05 e or more.", "A Bader charge is not an oxidation state: in a salt it's usually smaller, and in an alloy it also counts how the atoms share the space.", "Our own script averages the atoms' charges, and gives any maximum of the density on a bond between two like atoms of a non-metal or metalloid to those atoms.", "The values leave out spin–orbit coupling.", "The remaining notes are on the crystal's structure and ground state.", "The gap in r²SCAN+rVV10 is typically 20 to 30% too narrow, by our tests."], "structure": {"cell": {"a": 11.081, "b": 8.969, "c": 8.807, "beta": 94.94}, "sites": [["Ba", "4e", 0.0759, 0.2302, 0.0233], ["Ba", "4e", 0.313, 0.6992, 0.976], ["Sr", "4e", 0.3785, 0.1093, 0.8341], ["Sb", "4e", 0.1241, 0.5616, 0.2409], ["Sb", "4e", 0.3712, 0.0634, 0.2027]], "relaxed_in": "r²SCAN+rVV10", "starting_structure": "a calculated one from the Alexandria database"}, "values": {"mean_charges_e": {"Ba": 1.3, "Sr": 1.32, "Sb": -1.96}, "charges_of_unlike_sites_e": {"Sb1": -1.92, "Sb2": -2.0}, "mean_basin_volumes_Å3": {"Ba": 33.7, "Sr": 22.7, "Sb": 64.0}}, "ground_state": {"method": "r²SCAN+rVV10", "program": "our DFT code", "energy_above_hull_meV_per_atom": 50, "magnetic_order": "none"}, "run_times": {"this_property": ["Our DFT code, r²SCAN+rVV10 single point with Bader charges (20 atoms, 54 k-points): 27 s on 16 vCPUs (AMD EPYC)."]}}